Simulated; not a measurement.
{"formula": "PdPtSbO6", "space_group": "C2/c", "property": "band gap", "method": {"name": "HSE06, without phonons or spin–orbit coupling", "program": "dft", "known_error": "In our one test on a magnet of a 4d or 5d metal HSE06's gap was about 2 eV wider than the measured one, and in 44 magnetic insulators of 3d metals it missed by 0.7 eV on average."}, "notes": ["Whether the gap is direct is judged in the zone of the magnetic cell, which is twice as large as the crystal's primitive cell and folds its bands.", "Spin–orbit coupling, which is left out, may change this gap.", "The remaining notes are on the crystal's structure and ground state.", "r²SCAN can choose the wrong magnetic order, or give one to a crystal that really has none."], "caution": "Some of these results are doubtful; see the notes after them.", "values": {"band_gap_eV": 1.19, "gap_type": "indirect", "least_direct_gap_eV": 1.31, "band_gap_with_spin_orbit_eV": null, "sizes_of_the_largest_moments_within_atomic_spheres_μB": {"Pd": 0.62}}, "structure": {"cell": {"a": 5.27, "b": 8.842, "c": 8.816, "beta": 92.99}, "sites": [["Pd", "4a", 0, 0, 0], ["Pt", "4e", 0, 0.329, 0.25], ["Sb", "4e", 0, 0.6632, 0.25], ["O", "8f", 0.1411, 0.4968, 0.1304], ["O", "8f", 0.1678, 0.1778, 0.6292], ["O", "8f", 0.1697, 0.1716, 0.1255]], "relaxed_in": "r²SCAN", "starting_structure": "a calculated one from the Alexandria database"}, "ground_state": {"method": "r²SCAN", "program": "dft", "energy_above_hull_meV_per_atom": 62, "band_gap_eV": 0.08, "band_gap_with_spin_orbit_eV": 0.09, "magnetic_order": "antiferromagnetic"}, "notes_on_the_results": {"notes": ["HSE06 can hold up moments and open a false gap in a compound of a 4d or 5d metal that is really a metal, as many ruthenates and molybdates are.", "HSE06 with spin–orbit coupling isn't set up here for magnets. The change that the coupling makes in r²SCAN would leave a gap of 1.20 eV, but what it does to this partly filled shell there needn't hold in HSE06.", "The remaining notes are on the crystal's structure and ground state.", "The crystal's relaxation began in space group P-31c with 18 atoms in the primitive cell, and didn't keep that symmetry.", "The ground state's band edges weren't searched for again with spin–orbit coupling, so its gap with that may be too wide."]}, "run_times": {"this_property": ["HSE06 single point with band energies, 2 runs (36 atoms, 16 k-points, spin-polarised): 1.7 min (bands at 8 k-points) and 1.8 min (bands at 5 k-points) on 16 vCPUs."]}}